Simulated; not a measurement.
{"formula": "In2AlP3", "space_group": "I-4m2", "property": "band gap under pressure", "method": {"name": "r²SCAN, from cells of slightly less and more volume with the shape and atoms relaxed, at 0 K", "program": "dft", "known_error": "In our tests of r²SCAN on nine mostly stiff crystals without moments, the gap's dE/d ln V was on average 1.0 eV from the measured one and its dE/dP 7 meV per GPa, though a soft crystal's error per GPa can be many times that."}, "notes": ["The remaining notes are on the crystal's structure and ground state.", "The gap in r²SCAN is typically 20 to 30% too narrow, by our tests."], "caution": "Some of these results are doubtful; see the notes after them.", "structure": {"cell": {"a": 4.067, "c": 17.308}, "sites": [["In", "4e", 0, 0, 0.3377], ["Al", "2a", 0, 0, 0], ["P", "2c", 0, 0.5, 0.25], ["P", "4f", 0, 0.5, 0.5737]], "relaxed_in": "r²SCAN", "starting_structure": "a calculated one, made by putting other elements into a structure from the Materials Project or the Crystallography Open Database and relaxing it with the learned potential PET-OMat"}, "values": {"gap_slope_with_pressure_meV_per_GPa": null, "gap_slope_with_log_volume_eV": null, "least_direct_gap_slope_with_log_volume_eV": -6.31, "hydrostatic_bulk_modulus_GPa": 75.5}, "ground_state": {"method": "r²SCAN", "program": "dft", "energy_above_hull_meV_per_atom": 15, "band_gap_eV": 1.77, "magnetic_order": "none"}, "notes_on_the_results": {"notes": ["With 2% less and more volume (steps of 0.02 in ln V), and the shape and atoms relaxed, the pressure changes by +1.58 and −1.44 GPa, which is a bulk modulus of 75.5 GPa. Each 1% of volume changes a by 0.33% and c by 0.34%.", "The r²SCAN gap changes by +111 meV when squeezed and by −127 meV when stretched. Those make no single slope, as the bottom of the conduction bands moves to another k-point when squeezed. The squeezed side alone gives a dE/d ln V of −5.55 eV and the stretched side −6.34, and neither counts as a result.", "The least direct gap changes by +126 meV when squeezed and by −127 meV when stretched, so its dE/d ln V is −6.31 eV and its dE/dP is 83.6 meV per GPa."]}, "run_times": {"this_property": ["r²SCAN relaxation in a fixed cell, 5 runs (6 atoms, 243 k-points): from 11 s (2 steps) to 15 s (4 steps) on 4 vCPUs (AMD EPYC), summing to 63 s.", "r²SCAN single point with band energies, 3 runs (6 atoms, 64 k-points, bands at 39 k-points): 7 s each on 4 vCPUs (AMD EPYC), summing to 21 s.", "Together these used 5.6 vCPU-minutes."]}}